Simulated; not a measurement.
{"formula": "Pd5Cu4Ag", "space_group": "P4/mmm", "property": "plasma frequency and Fermi velocity", "method": {"name": "r²SCAN", "program": "The DFT code and BoltzTraP2 26.3.1", "known_error": "In our tests on 28 metals, its plasma frequencies missed the measured ones by 13% in the median and were mostly too high, most of all in the magnets Fe and FeSn, at 1.7 and 2.6 times the measured."}, "notes": ["BoltzTraP2 interpolated the bands from 2384 irreducible k-points. The sums over the Fermi surface are at 300 K, without spin–orbit coupling. The plasma frequency is Drude's, unscreened. All electrons are taken to have one mean free path λ, which isn't calculated. Correlations that make electrons heavier are left out."], "values": {"plasma_frequency_eV": 5.35, "rms_fermi_velocity_1e5_m_per_s": 5.21, "resistivity_times_mean_free_path_1e-16_ohm_m2": 11.7, "lowest_plasma_frequency_eV": 4.57, "highest_plasma_frequency_eV": 5.7, "resistivity_times_mean_free_path_along_best_axis_1e-16_ohm_m2": 10.2, "resistivity_times_mean_free_path_along_worst_axis_1e-16_ohm_m2": 16.2}, "structure": {"cell": {"a": 2.97, "c": 15.662}, "sites": [["Pd", "1a", 0, 0, 0], ["Pd", "2g", 0, 0, 0.1913], ["Pd", "2g", 0, 0, 0.3818], ["Cu", "2h", 0.5, 0.5, 0.0957], ["Cu", "2h", 0.5, 0.5, 0.2871], ["Ag", "1d", 0.5, 0.5, 0.5]], "relaxed_in": "r²SCAN", "starting_structure": "a calculated one from the Alexandria database"}, "ground_state": {"method": "r²SCAN", "program": "dft", "energy_above_hull_meV_per_atom": 7, "magnetic_order": "none"}, "notes_on_the_results": {"notes": ["The plasma frequency is 5.70 eV in the ab plane and 4.57 along c, with a root mean square of 5.35. On their own k-mesh, these sums have 0.56 states per eV and atom at the Fermi level.", "The resistivity times λ is 10.2 × 10⁻¹⁶ Ω m² in the ab plane and 16.2 along c, with a harmonic mean of 11.7."]}, "run_times": {"this_property": ["r²SCAN single point with band energies (10 atoms, 507 k-points, bands at 63 k-points): 20 s on 4 vCPUs (AMD EPYC).", "r²SCAN single point with band energies, 12 runs (10 atoms, 507 k-points): from 8 s (bands at 156 k-points) to 31 s (bands at 596 k-points) on 16 vCPUs, summing to 4.1 min.", "BoltzTraP2, band interpolation and Boltzmann transport, 5 runs (10 atoms): from 15 s (15 bands, 366 irreducible k-points) to 66 s (15 bands, 2,384 irreducible k-points) on 4 vCPUs (AMD EPYC), summing to 2.3 min.", "Together these used 76 vCPU-minutes."]}}